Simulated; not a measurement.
{"formula": "La2Ag3In4Al", "space_group": "P-4m2", "property": "plasma frequency and Fermi velocity", "method": {"name": "r²SCAN", "program": "The DFT code and BoltzTraP2 26.3.1", "known_error": "In our tests on 28 metals, its plasma frequencies missed the measured ones by 13% in the median and were mostly too high, most of all in the magnets Fe and FeSn, at 1.7 and 2.6 times the measured."}, "notes": ["BoltzTraP2 interpolated the bands from 550 irreducible k-points. The sums over the Fermi surface are at 300 K, without spin–orbit coupling. The plasma frequency is Drude's, unscreened. All electrons are taken to have one mean free path λ, which isn't calculated. Correlations that make electrons heavier are left out."], "structure": {"cell": {"a": 4.545, "c": 11.754}, "sites": [["La", "2g", 0, 0.5, 0.2458], ["Ag", "1a", 0, 0, 0], ["Ag", "2g", 0, 0.5, 0.6386], ["In", "1c", 0.5, 0.5, 0.5], ["In", "1d", 0, 0, 0.5], ["In", "2g", 0, 0.5, 0.865], ["Al", "1b", 0.5, 0.5, 0]], "relaxed_in": "r²SCAN", "starting_structure": "a calculated one from the Alexandria database"}, "values": {"plasma_frequency_eV": 4.36, "rms_fermi_velocity_1e5_m_per_s": 6.57, "resistivity_times_mean_free_path_1e-16_ohm_m2": 18.4, "lowest_plasma_frequency_eV": 3.29, "highest_plasma_frequency_eV": 4.8, "resistivity_times_mean_free_path_along_best_axis_1e-16_ohm_m2": 15.3, "resistivity_times_mean_free_path_along_worst_axis_1e-16_ohm_m2": 30.4}, "ground_state": {"method": "r²SCAN", "program": "dft", "energy_above_hull_meV_per_atom": 27, "magnetic_order": "none"}, "notes_on_the_results": {"notes": ["The plasma frequency is 4.80 eV in the ab plane and 3.29 along c, with a root mean square of 4.36. On their own k-mesh, these sums have 0.41 states per eV and atom at the Fermi level.", "The resistivity times λ is 15.3 × 10⁻¹⁶ Ω m² in the ab plane and 30.4 along c, with a harmonic mean of 18.4."]}, "run_times": {"this_property": ["r²SCAN single point with band energies (10 atoms, 196 k-points, bands at 42 k-points): 26 s on 4 vCPUs (Intel Xeon).", "r²SCAN single point with band energies, 6 runs (10 atoms, 196 k-points): from 9 s (bands at 216 k-points) to 58 s (bands at 320 k-points) on 16 vCPUs, summing to 3.4 min.", "BoltzTraP2, band interpolation and Boltzmann transport, 4 runs (10 atoms, 6 bands): from 4 s (42 irreducible k-points) to 7 s (550 irreducible k-points) on 4 vCPUs (Intel Xeon), summing to 21 s.", "Together these used 58 vCPU-minutes."]}}